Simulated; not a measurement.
{"property": "how strain changes a hop's barrier", "host": "bcc Ta", "formula": "Ta", "defect": "Nb on a site of Ta paired with a vacancy of Ta", "symbol": "Nb_Ta–v_Ta", "method": "Plane-wave PAW DFT, in a supercell of 128 sites with 4×4×4 k-points, Methfessel–Paxton smearing of 0.2 eV and the defect's own symmetry, at 0 K and without vibrations, dispersion or spin–orbit coupling. The starts are the lowest form and the highest saddle of the lowest path for long-range travel that a search with elastic bands had found in r²SCAN, without strain and with an older build. That path keeps the vacancy within 4.7 Å of the guest. PBEsol relaxed the atoms to 0.005 eV/Å without strain, and to 0.01 at each strain of the series. The saddle, to twice those forces, came from a minimum-mode search on 2×2×2 k-points that tested its curvature and order once but not its ends, and was mostly followed by relaxations across that mode and our own Newton steps along it. r²SCAN and RPBE each moved the atoms again, without strain. Each method has its own lattice and elastic constants, and its cutoff's middle is 390 eV in PBEsol, 450 eV in r²SCAN and 390 eV in RPBE. Each relaxed cell was searched for lower electronic states of that symmetry. A strained one starts from the unstrained structure and magnetic order, so another form may come lower under strain. Dipoles come from the stress less the perfect supercell's, averaged over the defect's own symmetry.", "known_error": "This kind missed its check against measurements. The main methods missed five measured migration volumes, all small and four of them in metals, by 93% of their mean size on average, and one in its sign. PBEsol came within 15% on average of ten activation volumes of diffusion in Cu, Ag, Au and Al, but those are mostly the vacancy's formation. Five interstitials' anisotropies at rest in bcc metals came within 4% on average, though four were measured only as one range. No compound or saddle's anisotropy was checked. The k-mesh suits the barrier and the migration volume, in which its error mostly cancels, but is coarse for each state's own relaxation volume and dipole. ", "definitions": "Strain and stress are positive in tension. The conventional cell's a lies along x and its b in the plane of x and y, and tensors are listed as xx, yy, zz, yz, xz and xy. The elastic dipole is minus the formation energy's slope in the strain, with the atoms' chemical potentials fixed. The relaxation volume is that energy's slope in the pressure, where 1 Å³ is 6.24 meV/GPa. It's the crystal's change of volume at a fixed number of sites. An atom's listed neighbours are only its nearest, and may leave out bonds that are over about a tenth longer. So these volumes and the series leave out the new site that a vacancy's atom may take elsewhere, which its formation volume and enthalpy would include. The barrier is the saddle's energy over the lowest form's, which needn't lie beside it, and leaves out the defect's formation. The migration dipole is the saddle's less the mean over the lowest form's orientations, and a positive migration volume means that pressure raises the barrier. Under biaxial strain the crystal is a film on the named plane with a free face, and under uniaxial stress a bar along the named direction with free sides, both by linear elasticity. Slopes are for the printed orientation under each equivalent plane or direction. The series takes at each sign the one that lowers the energy most, as if the defect could turn, and does so for the form and the saddle separately, so it gives the easiest copy of this hop, which needn't be enough for long-range travel. The barrier's slopes hold only while a strain splits the lowest form's orientations by less than kT.", "notes": ["Another path's top lay within 0.15 eV of this saddle, and could come lower under strain."], "host_crystal": {"space_group": "Im-3m", "a_b_c_Å": {"PBEsol": [3.281, 3.281, 3.281], "r²SCAN": [3.304, 3.304, 3.304], "RPBE": [3.339, 3.339, 3.339]}, "volume_per_atom_Å3": {"PBEsol": 17.65, "r²SCAN": 18.04, "RPBE": 18.61}, "bulk_modulus_GPa": {"PBEsol": 206, "r²SCAN": 201, "RPBE": 186}, "elastic_constants_in_PBEsol_GPa": {"C11": 286, "C12": 166, "C44": 77}}, "lowest_form": {"structure_in_PBEsol": {"point_group_within_0.04_Å": "4mm", "in_words": "One Nb has 8 Ta at 2.79 to 2.83 Å, and lies on a site of Ta, which in the perfect crystal has 8 neighbours at a mean 2.84 Å. A site of Ta, which in the perfect crystal has 8 neighbours at a mean 2.84 Å, is empty, with 8 Ta at 2.69 to 2.70 Å from its middle.", "nearest_atoms_Å": ["Nb -1.67 0.00 0.00", "Ta 3.22 1.55 -1.55", "Ta 3.22 1.55 1.55", "Ta 3.22 -1.55 -1.55", "Ta 3.22 -1.55 1.55", "Ta 0.11 1.56 -1.56", "Ta 0.11 1.56 1.56", "Ta 0.11 -1.56 -1.56", "Ta 0.11 -1.56 1.56", "Ta -3.22 -1.64 -1.64", "Ta -3.22 -1.64 1.64", "Ta -3.22 1.64 -1.64", "Ta -3.22 1.64 1.64"]}, "Bader_charges_and_volumes_in_PBEsol": "Nb -0.02 e and 17.2 Å³", "elastic_dipole_eV": {"PBEsol": [-10.6, -9.9, -9.9, 0.0, 0.0, 0.0], "r²SCAN": [-10.8, -10.0, -10.0, 0.0, 0.0, 0.0], "RPBE": [-10.1, -9.4, -9.4, 0.0, 0.0, 0.0]}, "relaxation_volume_Å3": {"PBEsol": -7.9, "r²SCAN": -8.2, "RPBE": -8.3}}, "saddle": {"structure_in_PBEsol": {"point_group_within_0.04_Å": "m", "in_words": "One Nb has 7 Ta at 2.82 to 2.95 Å, and lies on a site of Ta, which in the perfect crystal has 8 neighbours at a mean 2.84 Å. One Ta lies between the sites, with 6 Ta at 2.78 to 2.79 Å. A site of Ta, which in the perfect crystal has 8 neighbours at a mean 2.84 Å, is empty, with 3 Ta at 2.69 to 2.72 Å, 1 Nb at 2.71 Å and 3 Ta at 2.88 Å from its middle. A site of Ta, which in the perfect crystal has 8 neighbours at a mean 2.84 Å, is empty, with 4 Ta at 2.69 to 2.71 Å and 3 Ta at 2.88 Å from its middle.", "nearest_atoms_Å": ["Nb -1.78 -1.78 0.57", "Ta 0.59 0.59 -0.20", "Ta 1.34 -1.77 -2.56", "Ta -1.77 1.34 -2.56", "Ta 2.97 2.97 -0.94", "Ta 2.97 -0.15 2.18", "Ta -0.15 2.97 2.18", "Ta 2.98 2.98 2.19", "Ta -1.79 -1.79 -2.59", "Ta 3.13 -0.22 -1.00", "Ta -0.22 3.13 -1.00", "Ta -0.23 -0.23 2.33", "Ta 1.42 1.42 -2.72", "Ta 1.43 -1.93 0.63", "Ta -1.93 1.43 0.63", "Ta -3.55 -0.21 -0.98", "Ta -0.21 -3.55 -0.98", "Ta -3.49 -0.25 2.28", "Ta -3.48 -3.48 -0.99", "Ta -0.25 -3.49 2.28"]}, "Bader_charges_and_volumes_in_PBEsol": "Nb +0.20 e and 17.5 Å³; Ta +0.01 e and 20.6 Å³", "elastic_dipole_eV": {"PBEsol": [-9.4, -9.4, -9.6, -2.5, -2.5, -1.9], "r²SCAN": [-9.6, -9.6, -9.7, -2.0, -2.0, -1.3], "RPBE": [-8.8, -8.8, -8.9, -2.1, -2.1, -1.4]}, "relaxation_volume_Å3": {"PBEsol": -7.4, "r²SCAN": -7.7, "RPBE": -7.6}}, "hop": {"largest_moves_between_its_ends": "Ta by (-1.5, -1.5, -1.5) Å", "barrier_eV": {"PBEsol": 0.72, "r²SCAN": 0.79, "RPBE": 0.71}, "migration_dipole_eV": {"PBEsol": [0.7, 0.7, 0.6, -2.5, -2.5, -1.9], "r²SCAN": [0.6, 0.6, 0.5, -2.0, -2.0, -1.3], "RPBE": [0.9, 0.9, 0.7, -2.1, -2.1, -1.4]}, "migration_volume_Å3": {"PBEsol": 0.5, "r²SCAN": 0.5, "RPBE": 0.7}, "slopes_of_the_barrier": {"meV_per_%_of_biaxial_strain": {"(1 1 0)": {"PBEsol": -44, "r²SCAN": -32, "RPBE": -36}, "(1 -1 0)": {"PBEsol": 33, "r²SCAN": 22, "RPBE": 22}, "(1 0 -1), (0 1 -1)": {"PBEsol": 43, "r²SCAN": 34, "RPBE": 33}, "(1 0 1), (0 1 1)": {"PBEsol": -58, "r²SCAN": -47, "RPBE": -50}}, "meV_per_%_of_strain_under_uniaxial_stress": {"[1 0 0], [0 1 0]": {"PBEsol": -3, "r²SCAN": -2, "RPBE": -3}, "[0 0 1]": {"PBEsol": 0, "r²SCAN": 0, "RPBE": -1}}}, "classical_rates_with_an_assumed_prefactor_of_1e13_per_s": {"at_400_°C": {"log10_of_hops_per_s": {"PBEsol": 7.6, "r²SCAN": 7.1, "RPBE": 7.7}, "factor_at_1_GPa_of_pressure": {"PBEsol": 0.94, "r²SCAN": 0.95, "RPBE": 0.93}, "range_of_the_methods_in_decades": 0.6}}}, "agreement_of_the_methods": "Each of the defect's volumes and slopes has 3 methods. Of the 7 that aren't close to zero, they agree on every sign, and their range is a median 24% of the largest size.", "series_in_PBEsol": {"hydrostatic_pressure": {"volume_change_%": [-1.5, 0.0, 1.5], "pressure_GPa": [3.18, 0.0, -3.0], "lowest_form": {"mean_distance_from_Nb_to_its_8_nearest_Ta_Å": [2.796, 2.811, 2.826], "mean_distance_from_an_empty_site_of_Ta_to_its_neighbours_Å": [2.672, 2.692, 2.713]}, "saddle": {"mean_distance_from_Nb_to_its_7_nearest_Ta_Å": [2.844, 2.858, 2.871], "mean_distance_from_an_empty_site_of_Ta_to_its_neighbours_less_any_that_has_left_its_site_Å": [2.761, 2.779, 2.796]}, "barrier_eV": [0.732, 0.722, 0.712]}, "biaxial_strain_on_(1 1 0)_unless_another_is_named": {"strain_%": [-2.0, -1.0, 0.0, 1.0, 2.0], "stress_GPa": [-6.45, -3.11, 0.0, 2.81, 5.25], "volume_change_per_unit_strain": 0.96, "lowest_form": {"plane": ["(0 1 -1)", "(0 1 -1)", null, "(1 1 0)", "(1 1 0)"], "mean_distance_from_Nb_to_its_8_nearest_Ta_Å": [2.79, 2.8, 2.811, 2.82, 2.831], "mean_distance_from_an_empty_site_of_Ta_to_its_neighbours_Å": [2.663, 2.679, 2.692, 2.704, 2.715]}, "saddle": {"plane": ["(1 0 -1)", "(1 0 -1)", null, "(1 0 1)", "(1 0 1)"], "mean_distance_from_Nb_to_its_7_nearest_Ta_Å": [2.826, 2.842, 2.858, 2.859, 2.862], "mean_distance_from_an_empty_site_of_Ta_to_its_neighbours_less_any_that_has_left_its_site_Å": [2.764, 2.772, 2.779, 2.796, 2.811]}, "barrier_eV": [0.64, 0.682, 0.722, 0.657, 0.579]}, "uniaxial_stress_along_[1 0 0]_unless_another_is_named": {"strain_%": [-1.0, 0.0, 1.0], "stress_GPa": [-1.66, 0.0, 1.61], "volume_change_per_unit_strain": 0.26, "lowest_form": {"direction": ["[1 0 0]", null, "[0 1 0]"], "mean_distance_from_Nb_to_its_8_nearest_Ta_Å": [2.807, 2.811, 2.813], "mean_distance_from_an_empty_site_of_Ta_to_its_neighbours_Å": [2.689, 2.692, 2.696]}, "saddle": {"direction": ["[0 0 1]", null, "[1 0 0]"], "mean_distance_from_Nb_to_its_7_nearest_Ta_Å": [2.856, 2.858, 2.86], "mean_distance_from_an_empty_site_of_Ta_to_its_neighbours_less_any_that_has_left_its_site_Å": [2.775, 2.779, 2.781]}, "barrier_eV": [0.725, 0.722, 0.72]}}, "run_times": ["PBEsol relaxation and search for lower states of the perfect supercell, in the DFT code (128 atoms): 106 s on 32 vCPUs (AMD EPYC).", "PBEsol relaxation and search for lower states, in the DFT code (127 atoms): 1,530 s on 32 vCPUs (AMD EPYC).", "PBEsol relaxations and searches for lower states under strain of the perfect supercell, in the DFT code, 8 runs (128 atoms): 295 to 2,877 s each on 32 vCPUs (AMD EPYC, Intel Xeon).", "PBEsol relaxations and searches for lower states under strain, in the DFT code, 3 runs (127 atoms): 2,519 to 5,832 s each on 32 vCPUs (Intel Xeon).", "PBEsol saddle search, in the DFT code (127 atoms): 1,206 s on 32 vCPUs (AMD EPYC).", "PBEsol saddle search and search for lower states, in the DFT code (127 atoms): 6,417 s on 32 vCPUs (Intel Xeon).", "PBEsol saddle searches and searches for lower states under strain, in the DFT code, 3 runs (127 atoms): 3,104 to 11,708 s each on 32 vCPUs (AMD EPYC, Intel Xeon).", "PBEsol saddle searches and searches for lower states under strain, in the DFT code, in which at least one calculation stopped for want of memory, 2 runs (127 atoms): 874 to 2,863 s each on 32 vCPUs (AMD EPYC, Intel Xeon).", "r²SCAN relaxation and search for lower states of the perfect supercell, in the DFT code (128 atoms): 153 s on 32 vCPUs (AMD EPYC).", "r²SCAN relaxation and search for lower states, in the DFT code (127 atoms): 1,993 s on 32 vCPUs (AMD EPYC 9755).", "r²SCAN saddle search and search for lower states, in the DFT code (127 atoms): 3,181 s on 32 vCPUs (Intel Xeon).", "RPBE relaxation and search for lower states of the perfect supercell, in the DFT code (128 atoms): 99 s on 32 vCPUs (AMD EPYC).", "RPBE relaxation and search for lower states, in the DFT code (127 atoms): 894 s on 32 vCPUs (AMD EPYC).", "RPBE saddle search and search for lower states, in the DFT code (127 atoms): 1,424 s on 32 vCPUs (Intel Xeon)."]}